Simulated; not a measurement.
{"film": "amorphous InGaZnO₄", "defect": "one H in an oxygen vacancy", "series": "Single H atoms in oxygen vacancies in amorphous InGaZnO₄, from site to site", "method": "Plane-wave PAW DFT in our DFT code, at the one k-point (¼, ¼, ¼) and at the film's own fixed lattice. r²SCAN found the structures, with the middle of a smooth cutoff at 330 eV in the searches and then at 540 eV. HSE06, DD-PBE0 and HISS are single points at those structures, at 510 eV. DD-PBE0 has 1/ε∞ = 0.276 of exact exchange, by the film's calculated ε∞, and HISS is a double range-separated hybrid. An even number of electrons was relaxed without spin, and then tested for a lower magnetic state in r²SCAN, but in the hybrids only at saddles with a narrow gap. \"HSE06, relaxed\" is no single point, but has each structure converged again in HSE06. At each charge DFT relaxed starting structures about the site, and for a full shell that stayed there a learned potential proposed more. The lowest form at the site was taken, which needn't be the lowest in the cell. Where hops were searched, it then settled, step by step, into any lower minimum that it reaches with its electrons kept, either over less than 0.2 eV or, if that minimum is no hop away, by a way no higher than its lowest hop. Values are for the settled form unless they say otherwise. Only forms with the H on metal were searched, and a hydroxyl beside trapped electrons may lie lower. Further electrons count as the defect's if a metal within 4.2 Å of the H has a good share of them, so their trap may be a new bond beside it. Some starts at −1 moved metals or an O by 1 to 3 Å to make room for one, and how fast such a form arises is unknown. The learned potential followed up only the first round of those starts, and only where that gave a new or lower form. A formation energy has the Fermi level at the conduction edge, counts O from ½O₂ and H from ½H₂ at rest, and has Kumagai and Oba's correction for a charge's images. A level (q/q′) is the Fermi level at which those charges tie. Levels are counted from the same method's conduction edge in the perfect cell, with its atoms at rest, so a negative one is in the gap and a positive one in the band. That edge is at Γ, from a 2×2×2 mesh. Electrons that spread over more than a quarter of the atoms are the band's, and give no value. Atoms' shares and charges, lengths and harmonic wavenumbers are r²SCAN's. A free energy adds the ideal gas and three modes for each atom that comes or goes, and no other change in the film's vibrations or edges. To see whether the glass itself had relaxed, each full shell's form was undone, with any missing O put back in the best of up to 25 holes. A form one hop away wasn't, and may include such a gain. It's the end of one of the lowest few hops, and others may end lower. In, Ga and Zn count as bonded to O within 2.65, 2.35 and 2.5 Å, and to H within 2.45, 2.2 and 2.25. A bond to O is broken or made if it passes that by 0.15 Å on both sides. Coordinates are in Å from the O, the vacant site, the H or the middle of two H.", "film's_making": "The film is modelled by 8 cubic, periodic and stoichiometric cells of 168 atoms, with no surface and no hydrogen of their own. A learned potential cooled each from a melt, at 10 K/ps from 1,900 to 700 K, at no pressure. r²SCAN relaxed the cells to zero pressure, though a cube keeps a shear stress of about 1 GPa, and aged them: it put a vacancy (neutral, and +2) or a proton at each O, or a hydride beside each metal atom, relaxed, undid that and relaxed again, and kept any form that was over 0.04 eV lower with no O–O or metal–metal bond. A wider search can still find lower ones. A sputtered or ALD film isn't made so, and its structure may differ.", "known_errors": "At 34 sites r²SCAN's search was repeated with twice the effort and another seed. Of their 60 forms, 49 kept their energy within 0.05 eV. Seven came out lower, by up to 0.4 eV (about 30% of r²SCAN's gap), and four higher, by up to 0.75. Forms in five compositions were relaxed again in cells eight times as large, in r²SCAN at the lower cutoff and with no new search. Some bare vacancies then gave their electrons to the band, and fell by 0.4 to 1.5 eV (30% of r²SCAN's gap or more), so the small cell can hold forms that a film wouldn't. They were all three neutral ones whose filled level lay within 0.3 eV of the conduction edge, three of 13 from there to 0.7, and seven of nine at +1 within 0.6, but none of 13 deeper forms. With electrons kept at the defect, 39 levels moved by 0.05 eV (root mean square; 4% of that gap), and 81 formation energies by 0.06, but 20 others, in which more than five atoms move over 0.5 Å, by 0.18 (15%). At the same structures, 16 r²SCAN levels differed in VASP by 0.04 eV, and 40 formation energies by 0.07 (root mean squares; 3 and 5% of the gap). From each method's conduction edge, 29 levels lay on average 0.57 eV higher in r²SCAN than in the RPA with G₀W₀'s edge, and 0.40 higher in HSE06 (19 and 14% of G₀W₀'s gap). DD-PBE0's and HISS's differed from the RPA's by 2 and 5% of it (root mean squares), though their gaps are 17% wider. Those tests were made before starts that rearrange the film were added at −1. With about twice the starts, that form's energy then stayed within 0.05 eV at 11 of 16 sites, fell at two, by up to 0.7 eV (about half of r²SCAN's gap), and rose at three, by up to 0.5. In cells eight times as large, 20 forms with two electrons trapped beside one H were relaxed again too. Five of the nine whose filled level lay over r²SCAN's conduction edge or within 0.3 eV of it gave them to the band, but none of 11 deeper ones. With their electrons kept, their levels moved by 0.05 eV (root mean square; 3% of r²SCAN's gap). ", "lab_check": "We found no measured thermodynamic level or formation energy of this defect in an amorphous film, so those and their trends with composition are unchecked. In crystalline ZnO, r²SCAN makes H on an O site a shallow donor, as is observed. Five of hydrogen's harmonic wavenumbers in crystalline ZnO and In₂O₃ were 5.3% from measured ones in r²SCAN (root mean square, with the stretches' anharmonicity taken out), which just misses our bar of 5%. This defect's two were 8% low and 5% high. HSE06's gap of amorphous InGaZnO₄ is 21% under measured ones, and DD-PBE0's and HISS's are 8 to 9% over.", "cell": {"atoms": "In24 Ga24 Zn24 O96", "side_Å": 12.85, "film's_density_g/cm³": 5.84}, "site": "cell 7, site 126 (In3Ga), an O that was chosen at random, apart from its cell's others", "that_O_in_the_perfect_film": {"its_metals_(and_how_many_O_each_has)": "Ga at 1.99 Å (5 O), In at 2.14 Å (6 O), In at 2.23 Å (6 O), In at 2.35 Å (6 O)", "Bader_charge_e": -1.3, "electron's_potential_energy_over_the_mean_at_O_eV": 0.44, "atoms_within_3.5_Å_xyz": "O 0.00 0.00 0.00; Ga 1.32 -0.79 1.27; In -1.26 -1.05 -1.38; In 1.37 1.46 -0.99; In -1.75 -0.32 1.53; O 2.51 0.62 0.73; O -0.03 -0.43 2.67; O -1.52 0.96 -2.21; O 1.37 -2.51 0.40; O -1.56 -2.41 0.46; O 0.49 2.94 0.30; O -3.03 0.06 -0.13; O 0.26 -2.07 -2.30; O 2.75 0.03 -1.74; O -1.63 1.86 2.16"}, "cell's_gap_eV": {"r²SCAN": 1.25, "HSE06": 2.35, "DD-PBE0": 3.3, "HISS": 3.25, "HSE06, relaxed": 2.42}, "calculated_static_permittivity_in_the_correction": 13.1, "charges": [{"charge": "+1", "starting_structures": "26", "hydrogen_is": "H on metal", "hydrogen": [{"nearest_O_Å": 2.559, "its_metals": "In at 1.92 Å (5 O), In at 1.98 Å (5 O)", "Bader_charge_e": -0.47}], "from_the_chosen_site_Å": 0.6, "film's_change": {"furthest_move": "O by 0.75 Å", "move_over_0.5_Å": "1 O and 2 Zn", "bonds_broken": "2 Zn–O", "bonds_made": "1 In–O and 2 Zn–O"}, "atoms_within_3.5_Å_xyz": "H 0.00 0.00 0.00; In 1.33 1.30 -0.48; In -1.36 -1.18 -0.82; O -1.65 0.82 -1.77; O 2.20 0.39 1.37; Ga 1.36 -1.12 2.08; O 0.16 -2.22 -1.71; O 0.41 2.74 0.86; O -2.95 -0.13 0.35; O 2.79 -0.08 -1.12; O -0.18 -0.56 2.95; O 1.30 -2.63 0.97; In -2.15 -0.44 2.28; O -1.61 -2.55 1.01; O 1.05 1.72 -2.62; Ga -0.61 1.18 -3.21", "H's_wavenumbers_cm⁻¹": [1365, 808, 671], "formation_energy_eV": {"r²SCAN": 2.68, "HSE06": 2.65, "DD-PBE0": 3.06, "HISS": 3.2, "HSE06, relaxed": 2.7}, "of_which_the_images'_correction_in_r²SCAN_eV": 0.09, "to_add_for_a_free_energy_eV": {"for its H, against 0.05 bar of H₂": {"100 °C": 0.29}, "note": "Those two gases can't be in equilibrium together. In H₂, water sets a far lower potential for O, which wasn't calculated."}}, {"charge": "0", "starting_structures": "11, of which 10 gave electrons to the conduction band", "hydrogen_is": "H on metal", "hydrogen": [{"nearest_O_Å": 2.579, "its_metals": "In at 1.96 Å (5 O), In at 2.00 Å (5 O)", "Bader_charge_e": -0.48}], "trapped_electrons": {"of_the_highest_filled_level": "Ga with 3 O has 37% (and gains 0.53 e)"}, "from_the_chosen_site_Å": 0.52, "film's_change": {"furthest_move": "O by 1.97 Å", "move_over_0.5_Å": "3 O", "bonds_broken": "1 Ga–O and 2 Zn–O", "bonds_made": "1 Zn–O"}, "trapped_electrons'_Kohn–Sham_level_eV": {"r²SCAN": -0.08, "HSE06": -0.56, "DD-PBE0": -1.4, "HISS": -1.1, "HSE06, relaxed": -0.68}, "formation_energy_eV": {"r²SCAN": 5.27, "HSE06": 5.11, "DD-PBE0": 5.15, "HISS": 5.43, "HSE06, relaxed": 5.13}}, {"charge": "−1", "starting_structures": "116, of which 89 gave electrons to the conduction band and 3 trapped their charge elsewhere in the film", "hydrogen_is": "H on metal", "hydrogen": [{"nearest_O_Å": 2.611, "its_metals": "In at 1.72 Å (4 O), In at 2.06 Å (3 O)", "Bader_charge_e": -0.39}], "trapped_electrons": {"of_the_highest_filled_level": "In with 3 O has 17% (and gains 0.64 e), In with 5 O has 16% (and gains 0.52 e)", "closest_of_those_metals": "In–In at 2.72 Å, against 3.04 in the perfect film"}, "from_the_chosen_site_Å": 1.18, "film's_change": {"furthest_move": "O by 1.10 Å", "move_over_0.5_Å": "6 O, 2 Zn and 1 Ga", "bonds_broken": "4 In–O, 1 Ga–O and 2 Zn–O", "bonds_made": "1 In–O, 1 Ga–O and 5 Zn–O"}, "atoms_within_3.5_Å_xyz": "H 0.00 0.00 0.00; In 0.82 1.48 -0.31; In -1.61 -1.23 -0.37; O -0.02 -2.31 -1.22; O -2.16 0.70 -1.30; O 1.96 -0.18 1.82; O 2.74 0.66 -0.61; O -0.02 2.60 1.37; O 0.44 1.80 -2.38; Ga 0.88 -1.43 2.69; Ga -1.23 1.14 -2.81; O 0.71 -2.89 1.55; In -2.48 -0.74 2.16; Zn 0.38 -1.62 -2.94", "H's_wavenumbers_cm⁻¹": [1855, 723, 440], "trapped_electrons'_Kohn–Sham_level_eV": {"r²SCAN": -0.03, "HSE06": -0.6, "DD-PBE0": -1.43, "HISS": -1.09, "HSE06, relaxed": -0.68}, "formation_energy_eV": {"r²SCAN": 5.17, "HSE06": 4.66, "DD-PBE0": 4.28, "HISS": 4.59, "HSE06, relaxed": 4.62}, "of_which_the_images'_correction_in_r²SCAN_eV": 0.05, "to_add_for_a_free_energy_eV": {"note": "Those two gases can't be in equilibrium together. In H₂, water sets a far lower potential for O, which wasn't calculated."}}], "level_(+1/−1)_from_the_conduction_edge_eV": {"r²SCAN": 1.24, "HSE06": 1.0, "DD-PBE0": 0.61, "HISS": 0.69, "HSE06, relaxed": 0.96}, "stable_charge_at_the_conduction_edge,_before_any_hop": {"r²SCAN": "+1", "HSE06": "+1", "DD-PBE0": "+1", "HISS": "+1", "HSE06, relaxed": "+1"}, "those_methods_agree_on_it": true, "formation_energy_of_this_site's_vacancy_with_no_H,_before_any_settling_elsewhere,_by_charge_eV": {"+2": {"r²SCAN": 2.28, "HSE06": 2.41, "DD-PBE0": 3.24, "HISS": 3.37, "HSE06, relaxed": 2.52}, "0": {"r²SCAN": 3.44, "HSE06": 3.18, "DD-PBE0": 3.25, "HISS": 3.66, "HSE06, relaxed": 3.2}}, "energy_of_filling_it_from_H₂,_for_each_H,_with_electrons_at_the_conduction_edge_eV": {"from charge 0 to +1": {"r²SCAN": -0.76, "HSE06": -0.53, "DD-PBE0": -0.19, "HISS": -0.46, "HSE06, relaxed": -0.5}, "from charge +2 to +1": {"r²SCAN": 0.4, "HSE06": 0.24, "DD-PBE0": -0.18, "HISS": -0.17, "HSE06, relaxed": 0.18}}, "notes": ["At charge 0, in r²SCAN and HSE06, the highest filled level lies over the conduction edge or within 0.6 eV of it, so in a larger cell the band may take its electrons.", "At charge −1, in r²SCAN, the highest filled level lies over the conduction edge or within 0.3 eV of it, so in a larger cell the band may take its electrons.", "At charge −1, the film doesn't go back once the defect is undone, but in r²SCAN stays 0.13 eV over where it began."], "note_on_the_runs": "A run of rough relaxations has up to four, with the time of all and the steps of the longest.", "run_times": ["rough r²SCAN relaxations of a search, in our DFT code, 15 runs (168 atoms): 43 to 389 s each on 8 vCPUs (AMD EPYC).", "relaxations with a learned potential, and not DFT, 2 runs (168 atoms): 6 s each on one shared H100.", "rough r²SCAN relaxations of a search, in our DFT code, 54 runs (168 atoms): 126 to 2,456 s each on 4 vCPUs (AMD EPYC, AMD EPYC 9755, Intel Xeon).", "r²SCAN relaxation and single point, in our DFT code, 6 runs (168 atoms): 181 to 495 s each on 8 vCPUs (AMD EPYC, AMD EPYC 9755).", "single points in HSE06, DD-PBE0, HISS, with the search for lower states, in our DFT code, 3 runs (168 atoms): 45 to 94 s each on one H100.", "HSE06 relaxation and single point, in our DFT code, 3 runs (168 atoms): 29 to 52 s each on one H100.", "single points in HSE06, DD-PBE0, HISS, with the search for lower states, in our DFT code, 2 runs (168 atoms): 38 to 40 s each on one H200.", "HSE06 relaxation and single point, in our DFT code, 2 runs (168 atoms): 26 to 28 s each on one H200.", "r²SCAN force constants by finite differences, in our DFT code, 3 runs (168 atoms): 218 to 243 s each on 8 vCPUs (AMD EPYC, AMD EPYC 9755).", "the molecule O₂ in each method, in our DFT code (2 atoms): 231 s on 8 vCPUs (AMD EPYC).", "the molecule H₂ in each method, in our DFT code (2 atoms): 114 s on 8 vCPUs (AMD EPYC).", "r²SCAN relaxation and single point, in our DFT code (168 atoms): 13 s on one H200.", "single points in r²SCAN, HSE06, DD-PBE0, HISS, with the search for lower states, in our DFT code (168 atoms): 134 s on one H200.", "single points in HSE06, with the search for lower states, in our DFT code (168 atoms): 43 s on one H200."]}